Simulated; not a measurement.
{"step": "Zn(C2H5)2* → Zn(C2H5)* + C2H5*", "covered_by": "acac*, 4 in the cell, or 2.5 a nm²", "abbreviations": {"acac": "acetylacetonate, C5H7O2"}, "face": "Ru(0001)", "about": "Part of a network of reactions for the thermal atomic layer deposition of Ru on itself. The slab was cut from the crystal at rev-vdW-DF2's lattice (a = 2.711, c = 4.276 Å), and is 6.4 Å thick, with its lowest 50% of atoms held. In rev-vdW-DF2's tests of this slab with Cl, CO and an adatom, a finer k-mesh than the energies' moved an energy of adsorption by up to 0.01 eV (0.5%), a wider cell (where the site was the same) by 0.01 eV (0.6%), and more held layers by 0.07 eV (3.3%), where the percentages are of those energies' mean size.", "method": "Plane-wave PAW DFT in our DFT code. rev-vdW-DF2 made the structures and vibrations, from starts that learned potentials proposed, and r²SCAN+rVV10, optB88-vdW and RPBE are single points on those structures. optB88-vdW is close kin to rev-vdW-DF2, so their agreement shows little. RPBE has no dispersion, so it binds large fragments too weakly, to the slab and to each other. A star marks what is adsorbed. Energies are electronic, with no zero-point energy unless they say so. PET-MAD ran with D3 dispersion. The slab is Ru100, with its lowest 50 atoms held, in a cell of 1.59 nm² by 25 Å, with a dipole correction. Its k-mesh is 2×2 shifted for structures and 3×3 shifted for energies, which are extrapolated from a Gaussian smearing of 0.2 eV. Each energy had a search for lower electronic states. rev-vdW-DF2's also tested for a magnet, and the other methods have spin only where it found one. In a bond or a structure the slab's atoms are marked (s) and the layer's (l), and z is from the slab's highest atom under the layer alone. Atoms count as bonded within 1.22 times the sum of their covalent radii plus 0.1 Å, and hollows of different stacking aren't told apart. Wavenumbers are with the slab held still, so by the reduced mass the stretch of a bond to one of its atoms is too low, by up to about half where that atom is much the lighter. The layer is held still too, so the stretch of a heavy atom's bond to one of its light atoms can be several times too low. The layer's copies are spectators, and whatever the equation names is added to them. Every structure has that same count, which stay whole on the slab but are arranged anew, and its energy is taken against the layer alone, as its own search arranged it, which needn't be the lowest way. What is added can squeeze the spectators into the rest of a small cell, which can cost more than on a wide face at this coverage. Only a metal atom that is added, bare or in a complex, may bond to spectators, and not if one of its ligands is their like. Any other bond to one counts as another species, and so as another step. Whether such a layer would form, or last at a process's temperature, isn't tested here. Each reactant and product is at its lowest found, in a cell of its own with the whole layer. But Zn(C2H5)2* was sought by landing the free molecule, so a lower form may lie behind a barrier. A path may pass through such a form, and the values still count from the given one.", "the_layer_alone_in_rev-vdW-DF2": {"copies_by_their_bonds": {"C to 1 Ru (×2); O to 1 Ru (×2)": 2, "C to 1 Ru (×3); O to 1 Ru; O to 2 Ru": 1, "C to 1 Ru; H to 1 Ru (×2); O to 1 Ru (×2)": 1}}, "search": "The learned potential PET-MAD began 18 scans and 40 guesses with the bonds half made, tried tops in 96 further arrangements of the spectators, and refined the lowest. DFT tried 4 of its lowest paths, and a lower one may exist. Moves between sites, of the spectators too, are taken to be faster than the step.", "known_errors": ["Against 15 barriers of small molecules on Ru, Rh, Ir and NiAl, derived from measurements (three are those of functionals that match molecular beams, one of them RPBE), the mean absolute error was 0.41 eV (46% of the mean size) in rev-vdW-DF2, 0.50 (55%) in r²SCAN+rVV10, 0.35 (39%) in optB88-vdW and 0.16 (18%) in RPBE. On average rev-vdW-DF2 put the 7 from the gas 0.56 eV (77%) too low, the 5 splittings on the surface 0.29 eV (31%) too low and the 3 recombinations 0.28 eV (22%) too high. In rev-vdW-DF2, 29 differences between them of over 0.2 eV (0.87 on average) were 58% off, and 86% had the right sign. So rev-vdW-DF2 missed our pass mark (0.2 eV and 25%, with differences under 50% off and 85% right in sign). RPBE met it. Trends between faces are barely tested. No measured case had a halogen, a precursor or a large ligand, or was on Mo or a silicide.", "In all 26 whole reactions that were checked against tabulated enthalpies (of metal halides, carbonyls and RuO₄), all four methods put the way from the gaseous precursor to the film too far uphill, by a mean 1.6 to 1.9 eV a molecule (47% to 57% of the mean size). Their spread doesn't show this error, and how it's shared among the steps is unknown.", "That check is of clean faces. Among spectators only two values were checked, water's binding among O on Ru and CO's barrier to burning among O on Rh (with 0.44 of a layer, against the measured 0.5), and the mean absolute error was 0.18 eV (20% of the mean size) in rev-vdW-DF2, 0.33 (37%) in r²SCAN+rVV10, 0.18 (21%) in optB88-vdW and 0.27 (30%) in RPBE. These are too few for a pass.", "A lower arrangement may exist. A fragment that is no step's reactant has seldom had such a start.", "Of 161 random states and tops on covered faces, a search twice as long from another seed found one lower by over 0.1 eV for 29 (18%), by 1.12 eV at most, and only a higher one for 25. It found one for 1 of the 2 that had none.", "In 14 random cases with no spin in the narrower cells, VASP's r²SCAN+rVV10 gave the saddles' heights over their two ends within 0.008 eV of this program's on average (1.0% of their mean size), and 0.04 eV at worst."], "outcome": "On the lowest proposed path DFT found no saddle, and its start relaxed straight to the products. The top is no stationary point: DFT relaxed it with its reacting coordinates held where PET-MAD's path was highest, and with springs on any other bond within the adsorbate that was about to part.", "in_rev-vdW-DF2": {"apart": {"Zn(C2H5)2*": "it lies clear of the slab", "C2H5*": "C to 3 Ru; H to 1 Ru"}, "along_the_path": {"top": {"eV_against_the_top_on_the_structures_mesh": 0.0, "parting_Zn1–C9_Å": 3.21, "bonded": "Zn to 1 Ru; C to 2 Ru; H to 1 Ru"}, "after": {"eV_against_the_top_on_the_structures_mesh": -0.26, "parting_Zn1–C9_Å": 4.61, "bonded": "Zn to 3 Ru; C to 2 Ru; H to 1 Ru; Zn to a spectator's O"}}, "at_the_top": {"bonds_to_the_slab_Å": {"Zn1–Ru(s)": [2.48], "C9–Ru(s)": [2.17, 2.44], "H11–Ru(s)": [1.92]}, "own_bonds_Å": {"Zn1–C2": 1.99, "C2–C5": 1.53, "C9–H11": 1.17, "C9–C12": 1.52}, "bader_charge_e": 0.08, "bader_charges_e": {"Zn1": 0.66, "C2": -0.25, "C5": 0.04, "C9": -0.24, "C12": 0.0}, "work_function_eV": {"the_layer_alone": 3.63, "with_it": 3.45}, "wavenumbers_cm-1": "12 51 70 82 100 145 151 209 240 245 248 272 341 419 481 578 603 886 897 928 973 993 997 1116 1130 1209 1210 1339 1352 1384 1402 1426 1440 1444 1448 2297 2678 2892 2896 2912 2946 2958 2962 2980 3028", "to_the_nearest_spectators_Å": ["H13–H(l) 2.11", "Zn1–O(l) 2.42", "Zn1–O(l) 2.85"], "structure_Å": "Zn1 0.00 0.00 2.24; C2 0.13 0.00 4.22; H3 -0.81 0.43 4.58; H4 0.92 0.74 4.45; C5 0.43 -1.34 4.90; H6 0.58 -1.23 5.99; H7 1.33 -1.81 4.49; H8 -0.40 -2.05 4.76; C9 -0.49 -3.14 1.78; H10 0.11 -2.45 2.39; H11 0.28 -4.01 1.74; C12 -1.70 -3.62 2.57; H13 -1.41 -4.18 3.48; H14 -2.32 -2.76 2.88; H15 -2.40 -4.29 2.01; Ru(s) 0.42 0.30 -0.19; Ru(s) 0.37 -4.37 -0.14; Ru(s) -0.90 -2.09 -0.07; H(l) -1.35 -6.15 2.73; O(l) -2.32 0.66 1.99; O(l) 2.11 -1.88 1.88"}}, "notes": ["Some of the clean face's values are from a cell of another width.", "The clean face's top is no saddle.", "Where a top lies below the reactants or the products, the barrier is only the rise to the higher of those.", "In RPBE the reactant lies above the free molecule at this structure, so barriers and rates from that state mean little there."], "doubts": ["The barrier to getting through the layer from the gas has no estimate here, and may be what limits this step.", "Some of these results are doubtful; see the notes after them."], "notes_on_the_results": {"doubts": ["In rev-vdW-DF2 3 of 5 starts of Zn(C2H5)2* didn't stay as they were. The lowest of those became Zn(C2H5)* + C2H5*, 0.74 eV below the given state, which may be short-lived."]}, "run_times": ["a search for a fragment's layers with the learned potential PET-MAD (226 atoms): 8,138 s on 16 vCPUs (AMD EPYC).", "anneals by molecular dynamics, and relaxations with a learned potential, and not DFT (156 atoms): 108 s on one shared H100.", "relaxations with a learned potential, and not DFT (156 atoms): 3 s on one shared H100.", "rev-vdW-DF2 relaxation of a slab in our DFT code, 4 runs (156 atoms): 301 to 1,219 s each on 16 vCPUs (AMD EPYC).", "a run of our DFT code that needed more memory (156 atoms): 382 s on 16 vCPUs (AMD EPYC).", "rev-vdW-DF2 single point on a slab in our DFT code, with a search for lower electronic states (156 atoms): 546 s on 32 vCPUs (AMD EPYC).", "a search for a fragment's poses with the learned potential PET-MAD (115 atoms): 1,882 s on 16 vCPUs (AMD EPYC).", "a search for a step's saddles with the learned potential PET-MAD, 2 runs (115 to 171 atoms): 3,169 to 4,590 s each on 16 vCPUs (AMD EPYC, Intel Xeon).", "a search for a fragment's poses among spectators with the learned potential PET-MAD (171 atoms): 1,944 s on 16 vCPUs (AMD EPYC).", "rev-vdW-DF2 search for a saddle and its ends in our DFT code, with the learned potential PET-MAD choosing the steps (171 atoms): 6,054 s on 16 vCPUs (Intel Xeon).", "rev-vdW-DF2 single point on a slab in our DFT code, with a search for lower electronic states, 3 runs (156 to 171 atoms): 96 to 1,297 s each on 16 vCPUs (AMD EPYC, Intel Xeon).", "r²SCAN+rVV10 single point on a slab in our DFT code, with a search for lower electronic states, 2 runs (156 to 171 atoms): 575 to 579 s each on 16 vCPUs (AMD EPYC).", "optB88-vdW single point on a slab in our DFT code, with a search for lower electronic states, 2 runs (156 to 171 atoms): 174 to 198 s each on 16 vCPUs (AMD EPYC, Intel Xeon).", "RPBE single point on a slab in our DFT code, with a search for lower electronic states, 2 runs (156 to 171 atoms): 103 to 143 s each on 16 vCPUs (AMD EPYC).", "rev-vdW-DF2 force constants of an adsorbate by finite differences in our DFT code, 3 runs (171 atoms): 1,591 to 1,878 s each on 16 vCPUs (AMD EPYC, Intel Xeon)."]}